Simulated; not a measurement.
{"formula": "VNiRh2", "space_group": "P4/mmm", "property": "plasma frequency and Fermi velocity", "method": {"name": "r²SCAN", "program": "The DFT code and BoltzTraP2 26.3.1", "known_error": "In our tests on 28 metals, its plasma frequencies missed the measured ones by 13% in the median and were mostly too high, most of all in the magnets Fe and FeSn, at 1.7 and 2.6 times the measured."}, "notes": ["BoltzTraP2 interpolated the bands from 343 irreducible k-points. The sums over the Fermi surface are at 300 K, without spin–orbit coupling. The plasma frequency is Drude's, unscreened. All electrons are taken to have one mean free path λ, which isn't calculated. Correlations that make electrons heavier are left out.", "These are the figures of the magnetic order that is given, and can change much with that order.", "The remaining notes are on the crystal's structure and ground state.", "r²SCAN can give a metal moments that are too large, or that the real one lacks, and can choose the wrong order."], "values": {"plasma_frequency_eV": 4.35, "rms_fermi_velocity_1e5_m_per_s": 4.41, "resistivity_times_mean_free_path_1e-16_ohm_m2": 12.5, "lowest_plasma_frequency_eV": 3.89, "highest_plasma_frequency_eV": 4.56, "resistivity_times_mean_free_path_along_best_axis_1e-16_ohm_m2": 11.5, "resistivity_times_mean_free_path_along_worst_axis_1e-16_ohm_m2": 15.1, "spin_polarisation_of_current_percent": -38}, "structure": {"cell": {"a": 3.783, "c": 3.55}, "sites": [["V", "1a", 0, 0, 0], ["Ni", "1c", 0.5, 0.5, 0], ["Rh", "2e", 0, 0.5, 0.5]], "relaxed_in": "r²SCAN", "starting_structure": "a calculated one from the Alexandria database"}, "ground_state": {"method": "r²SCAN", "program": "dft", "energy_above_hull_meV_per_atom": 6, "magnetic_order": "ferrimagnetic"}, "notes_on_the_results": {"notes": ["The plasma frequency is 4.56 eV in the ab plane and 3.89 along c, with a root mean square of 4.35.", "The resistivity times λ is 11.5 × 10⁻¹⁶ Ω m² in the ab plane and 15.1 along c, with a harmonic mean of 12.5.", "The mean plasma frequency is 2.42 eV for the majority spin and 3.61 eV for the minority spin, which add in squares. In these sums the two spins have 0.11 and 0.37 states per eV and atom, with root-mean-square velocities of 5.14 and 4.17 × 10⁵ m/s. With one relaxation time, the current's spin polarisation is 38%, in favour of the minority spin."]}, "run_times": {"this_property": ["r²SCAN single point with band energies (4 atoms, 4,056 k-points, bands at 140 k-points, spin-polarised): 33 s on 4 vCPUs (Intel Xeon).", "r²SCAN single point with band energies, 2 runs (4 atoms, 4,056 k-points, spin-polarised): 7 s (bands at 343 k-points) and 12 s (bands at 320 k-points) on 16 vCPUs (AMD EPYC).", "BoltzTraP2, band interpolation and Boltzmann transport, 2 runs (4 atoms, 15 bands): 14 s (140 irreducible k-points) and 14 s (343 irreducible k-points) on 4 vCPUs (AMD EPYC).", "Together these used 9.1 vCPU-minutes."]}}